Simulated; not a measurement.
{"formula": "HoNiAl", "space_group": "P-62m", "property": "plasma frequency and Fermi velocity", "method": {"name": "r²SCAN", "program": "Our DFT code and BoltzTraP2 26.3.1", "known_error": "In our tests on 28 metals, its plasma frequencies missed the measured ones by 13% in the median and were mostly too high, most of all in the magnets Fe and FeSn, at 1.7 and 2.6 times the measured."}, "notes": ["BoltzTraP2 interpolated the bands from 720 irreducible k-points. The sums over the Fermi surface are at 300 K, without spin–orbit coupling. The plasma frequency is Drude's, unscreened. All electrons are taken to have one mean free path λ, which isn't calculated. Correlations that make electrons heavier are left out.", "The remaining notes are on the crystal's structure and ground state.", "A real form can lie above another if it is made at high pressure or temperature. DFT can also misrank two forms, as r²SCAN puts rutile above anatase, and hcp Co above bcc.", "Ho is calculated as trivalent, with its 4f electrons held in the core, so their moment and levels are left out. Its PAW file is pslibrary's, regenerated with an added f projector that was set by agreement with VASP."], "caution": "The crystal's structure or ground state is in some doubt; see the notes after the results.", "structure": {"cell": {"a": 6.956, "c": 3.787}, "sites": [["Ho", "3f", 0.4181, 0, 0], ["Ni", "1a", 0, 0, 0], ["Ni", "2d", "1/3", "2/3", 0.5], ["Al", "3g", 0.7645, 0, 0.5]], "relaxed_in": "r²SCAN", "starting_structure": "a calculated one from the Materials Project"}, "values": {"plasma_frequency_eV": 4.07, "rms_fermi_velocity_1e5_m_per_s": 3.81, "resistivity_times_mean_free_path_1e-16_ohm_m2": 12.3, "lowest_plasma_frequency_eV": 3.35, "highest_plasma_frequency_eV": 5.22, "resistivity_times_mean_free_path_along_best_axis_1e-16_ohm_m2": 7.96, "resistivity_times_mean_free_path_along_worst_axis_1e-16_ohm_m2": 16.8}, "ground_state": {"method": "r²SCAN", "program": "our DFT code", "energy_above_hull_meV_per_atom": 7, "magnetic_order_without_4f_moments": "none"}, "notes_on_the_results": {"notes": ["The plasma frequency is 3.35 eV in the ab plane and 5.22 along c, with a root mean square of 4.07. On their own k-mesh, these sums have 0.77 states per eV and atom at the Fermi level.", "The resistivity times λ is 16.8 × 10⁻¹⁶ Ω m² in the ab plane and 7.96 along c, with a harmonic mean of 12.3.", "The remaining notes are on the crystal's structure and ground state.", "The crystal lies 7 meV per atom above another structure of this formula, one built by analogy with a form of HoNiGa, in space group Pnma."]}, "run_times": {"this_property": ["Our DFT code, r²SCAN single point with band energies, 2 runs (9 atoms, 396 k-points): 21 s (bands at 56 k-points) and 31 s (bands at 126 k-points) on 4 vCPUs (AMD EPYC).", "Our DFT code, r²SCAN single point with band energies, 5 runs (9 atoms, 396 k-points): from 12 s (bands at 320 k-points) to 30 s (bands at 720 k-points) on 16 vCPUs (AMD EPYC), summing to 96 s.", "BoltzTraP2, band interpolation and Boltzmann transport, 4 runs (9 atoms, 6 bands): from 4 s (56 irreducible k-points) to 6 s (720 irreducible k-points) on 4 vCPUs (AMD EPYC), summing to 19 s.", "Together these used 30 vCPU-minutes."]}}